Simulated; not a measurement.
{"formula": "Sr2CoTeO6", "space_group": "P-1", "property": "electronic permittivity and Born charges", "method": {"name": "HSE06 perturbation theory, with the ions held, on the structure from r²SCAN+U (U = 2.3 eV on Co), in its magnetic order", "program": "dft", "known_error": "In our tests of HSE06 on 15 magnetic insulators, beside four in which it gave no value or didn't finish, the electronic permittivity was typically 6% from the measured one, and no crystal's mean error was much over 10%, except in two compounds of Eu, whose values were 20 and 51% too high."}, "notes": ["The indices and the reflectance, at normal incidence, hold well below the gap and above the vibrations, and the polarisability is by Clausius and Mossotti's relation. A single permittivity is a mean over directions, and the single index and the reflectance follow from the mean electronic permittivity. The principal indices are listed lowest first, and the birefringence is their spread.", "Tensors have x along a and y in the plane of a and b, and a Born tensor is that of the atom at its site's listed position, with a row for each direction of the field. An element's sites are numbered in the structure's order.", "The structure's stability wasn't tested in HSE06.", "The values leave out spin–orbit coupling.", "The remaining notes are on the crystal's structure and ground state.", "In our tests on oxides, the gap in r²SCAN with a U missed measured ones by 0.5 eV on average, and was about as often too wide as too narrow.", "r²SCAN+U can choose the wrong magnetic order, or give one to a crystal that really has none.", "With a U, an order of the d orbitals can distort a crystal far more than it really does."], "structure": {"cell": {"a": 5.603, "b": 5.613, "c": 5.614, "alpha": 60.35, "beta": 60.73, "gamma": 60.29}, "sites": [["Sr", "2i", 0.2481, 0.2507, 0.2528], ["Co", "1a", 0, 0, 0], ["Te", "1h", 0.5, 0.5, 0.5], ["O", "2i", 0.2196, 0.3017, 0.7203], ["O", "2i", 0.2454, 0.7829, 0.6956], ["O", "2i", 0.3176, 0.7368, 0.2037]], "relaxed_in": "r²SCAN+U (U = 2.3 eV on Co)", "starting_structure": "a calculated one from the Alexandria database"}, "values": {"electronic_permittivity": 3.8, "refractive_index": 1.95, "principal_refractive_indices": [1.942, 1.949, 1.956], "birefringence": 0.014, "reflectance_below_the_gap": 0.104, "electronic_polarisability_Å3_per_formula_unit": 14.5, "electronic_permittivity_tensor": [[3.79, -0.01, -0.02], [-0.01, 3.8, 0], [-0.02, 0, 3.81]], "born_charges_e": [{"site": "Sr", "mean": 2.55, "tensor": [[2.52, -0.02, -0.02], [-0.01, 2.55, -0.02], [-0.08, 0.04, 2.57]]}, {"site": "Co", "mean": 2.59, "tensor": [[2.62, 0.05, -0.09], [0, 2.57, 0.13], [0.13, -0.08, 2.59]]}, {"site": "Te", "mean": 5.05, "tensor": [[5.05, -0.05, 0.13], [0, 5.05, -0.12], [-0.14, 0.13, 5.03]]}, {"site": "O1", "mean": -2.12, "tensor": [[-2.4, -0.31, 0.51], [-0.34, -1.88, 0.24], [0.51, 0.2, -2.08]]}, {"site": "O2", "mean": -2.12, "tensor": [[-1.72, 0.01, 0.01], [0.05, -2.61, -0.51], [0.04, -0.54, -2.05]]}, {"site": "O3", "mean": -2.12, "tensor": [[-2.23, 0.32, -0.52], [0.3, -1.87, 0.29], [-0.47, 0.28, -2.26]]}]}, "ground_state": {"method": "r²SCAN+U", "program": "dft", "energy_above_hull_meV_per_atom": 0, "magnetic_order": "antiferromagnetic"}, "notes_on_the_results": {"notes": ["The remaining notes are on the crystal's structure and ground state.", "The crystal's relaxation began in space group C2/m with 10 atoms in the primitive cell, and didn't keep that symmetry."]}, "run_times": {"this_property": ["HSE06 single point (20 atoms, 24 k-points, spin-polarised): 11 min on 16 vCPUs (Intel Xeon).", "HSE06 DFPT permittivity and Born charges with their ground state (20 atoms, 24 k-points, further k-points of its own for the field's response, spin-polarised): 7.6 min on 32 vCPUs (Intel Xeon).", "Together these used 7.1 vCPU-hours."]}}